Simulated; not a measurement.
{"formula": "Ca2Mg2In2N", "space_group": "I4_1/amd", "property": "Bader charges", "method": {"name": "r²SCAN, with Bader's analysis of the density", "program": "our DFT code", "known_error": "In our tests on over 100 crystals, our DFT code's and VASP's mean charges of an element differed by 0.01 e in the median, and by about 0.3 e at most, in perchlorates, where our DFT code's match a calculation with all the electrons."}, "notes": ["A Bader charge is not an oxidation state: in a salt it's usually smaller, and in an alloy it also counts how the atoms share the space.", "Our own script averages the atoms' charges, and gives any maximum of the density on a bond between two like atoms of a non-metal or metalloid to those atoms.", "Electrons between the atoms, as in an electride, count as an atom's unless the density has a maximum there."], "structure": {"origin_choice": 2, "cell": {"a": 4.876, "c": 25.252}, "sites": [["Ca", "8e", 0, 0.25, 0.1263], ["Mg", "8e", 0, 0.25, 0.7916], ["In", "8e", 0, 0.25, 0.2846], ["N", "4a", 0, 0.75, 0.125]], "relaxed_in": "r²SCAN", "starting_structure": "a calculated one, made by putting other elements into a structure from the Materials Project or the Crystallography Open Database and relaxing it with the learned potential PET-OMat"}, "values": {"mean_charges_e": {"Ca": 1.35, "Mg": 1.47, "In": -1.69, "N": -2.27}, "mean_basin_volumes_Å3": {"Ca": 14.0, "Mg": 8.1, "In": 42.4, "N": 21.1}}, "ground_state": {"method": "r²SCAN", "program": "our DFT code", "energy_above_hull_meV_per_atom": 42, "magnetic_order": "none"}, "run_times": {"this_property": ["Our DFT code, r²SCAN single point with Bader charges (14 atoms, 288 k-points): 37 s on 4 vCPUs (AMD EPYC)."]}}